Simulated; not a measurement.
{"formula": "Ca2Bi2O5", "space_group": "P2_1/c", "property": "orbital make-up of the electronic states", "method": {"name": "r²SCAN, with Löwdin's projections of the states", "program": "our DFT code", "known_error": "In our tests on 61 crystals, our DFT code and VASP agreed within 0.05 eV on a centre and 1 point on a share nine times in ten, but another choice of orbitals often changes a share by 10 to 60% of itself, and typically moves a centre by 0.1 eV, or by 0.3 for an early metal's d and 0.7 for a metal's p."}, "notes": ["Our DFT code projects the states on free atoms' orbitals, made orthogonal by Löwdin's method, and our own script averages over energy, so counts and shares are approximate.", "A shell's centre is the mean energy of the middle 80% of its filled states, over all its element's atoms, and its marks are the means around their 10% and 90% points. Its count includes its share of the bonds, so a formally empty shell has one too.", "What a shell has below the lowest energy that is counted, as in the 2s bands of N, O and F, is left out, so its count can be short.", "Energies are from the valence-band top, and states are counted down to −12 eV, or −17 for Bi 6s. A shell may have gaps between its marks, so its centre is a mean and needn't be a level. Weight in a distant band can pull a mark far out, and the centre too.", "The shares of the highest filled and the lowest empty state are means over any states that are degenerate with them. Those within 0.3 eV can differ, since a flatter band nearby can outweigh that state.", "The rest of the states lies in shells that aren't named, such as most elements' outer s, or in no orbital, as between the atoms. Most metals' empty p shells aren't projected on, so their neighbours' counts and shares take in part of that weight.", "The empty d shell of Ca is projected on for the shares, and not for the counts.", "The d shell of Ca is wide enough to take in part of the neighbours' states, so its weight in the filled states can be too high.", "These states are calculated without spin–orbit coupling, which would split Bi 6p.", "The remaining notes are on the crystal's structure and ground state.", "With spin–orbit coupling a gap in r²SCAN is usually too narrow, so it needn't be nearer the real one than the gap without."], "structure": {"cell": {"a": 7.034, "b": 6.665, "c": 6.243, "beta": 104.15}, "sites": [["Ca", "4e", 0.3892, 0.0811, 0.2093], ["Bi", "4e", 0.1235, 0.6187, 0.2297], ["O", "2a", 0, 0, 0], ["O", "4e", 0.3104, 0.6779, 0.9396], ["O", "4e", 0.3339, 0.1041, 0.8197]], "relaxed_in": "r²SCAN", "starting_structure": "a guess, made by putting other elements into another crystal's structure, and relaxing or resizing it with learned potentials"}, "values": {"filled_shells": {"Bi 6s": {"electrons_per_atom": 1.6, "centre_eV": -8.58, "lower_mark_eV": -10.2, "upper_mark_eV": -1.3}, "Bi 6p": {"electrons_per_atom": 1.6, "centre_eV": -3.71, "lower_mark_eV": -5.5, "upper_mark_eV": -1.6}, "O 2p": {"electrons_per_atom": 5.1, "centre_eV": -2.4, "lower_mark_eV": -4.5, "upper_mark_eV": -1.2}}, "shares_within_0.3_eV_of_the_valence_band_top_percent": {"O 2p": 70, "Bi 6s": 18, "Bi 6p": 8, "Ca 3d": 2, "the rest": 2}, "shares_within_0.3_eV_of_the_conduction_band_bottom_percent": {"Bi 6p": 51, "O 2p": 26, "Ca 3d": 7, "Bi 6s": 6, "the rest": 11}, "shares_of_the_highest_filled_state_percent": {"O 2p": 72, "Bi 6s": 17, "Bi 6p": 8, "Ca 3d": 1, "the rest": 2}, "shares_of_the_lowest_empty_state_percent": {"Bi 6p": 51, "O 2p": 27, "Ca 3d": 6, "Bi 6s": 6, "the rest": 10}}, "ground_state": {"method": "r²SCAN", "program": "our DFT code", "energy_above_hull_meV_per_atom": 51, "magnetic_order": "none"}, "notes_on_the_results": {"notes": ["The remaining notes are on the crystal's structure and ground state.", "Another structure of this formula, one from the Materials Project in space group P-1, lies 44 meV per atom below the crystal.", "Without spin–orbit coupling, a wide gap in r²SCAN of an oxide of Bi is typically within about 10% of the measured edge of absorption."]}, "run_times": {"this_property": ["Our DFT code, r²SCAN single point with density of states, 2 runs (18 atoms, 4×4×4 k-mesh, 648-point k-mesh for the density of states): 32 to 35 s each on 16 vCPUs (AMD EPYC).", "Of these, the runs added for the analysis of the shells (methods run: r²SCAN) used 8.5 vCPU-minutes.", "Of these, the runs added for the analysis of the band edges (methods run: r²SCAN) used 9.3 vCPU-minutes.", "A calculation may also rest on runs that weren't added for it."]}}